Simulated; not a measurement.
{"formula": "AuAlSn", "space_group": "C2/m", "property": "plasma frequency and Fermi velocity", "method": {"name": "r²SCAN", "program": "The DFT code and BoltzTraP2 26.3.1", "known_error": "In our tests on 28 metals, its plasma frequencies missed the measured ones by 13% in the median and were mostly too high, most of all in the magnets Fe and FeSn, at 1.7 and 2.6 times the measured."}, "notes": ["BoltzTraP2 interpolated the bands from 1207 irreducible k-points. The sums over the Fermi surface are at 300 K, without spin–orbit coupling. The plasma frequency is Drude's, unscreened. All electrons are taken to have one mean free path λ, which isn't calculated. Correlations that make electrons heavier are left out.", "The remaining notes are on the crystal's structure and ground state.", "r²SCAN puts grey tin, the reference for Sn, about 0.1 eV per atom too far below white tin, the metal (against the real difference in Mehl et al., arXiv:2010.07168). So a metal's formation energy can be about 0.1 eV too high for each Sn atom, as our fit to measured intermetallics also finds, with a wide scatter. That changes its energy above the hull only where elemental Sn is a competing phase."], "caution": "The crystal's structure or ground state is in some doubt; see the notes after the results.", "values": {"plasma_frequency_eV": 5.99, "rms_fermi_velocity_1e5_m_per_s": 9.88, "resistivity_times_mean_free_path_1e-16_ohm_m2": 14.6, "lowest_plasma_frequency_eV": 4.77, "highest_plasma_frequency_eV": 6.78, "resistivity_times_mean_free_path_along_best_axis_1e-16_ohm_m2": 12.4, "resistivity_times_mean_free_path_along_worst_axis_1e-16_ohm_m2": 20.5}, "structure": {"cell": {"a": 6.727, "b": 5.457, "c": 6.975, "beta": 104.72}, "sites": [["Au", "4i", 0.1877, 0, 0.7826], ["Al", "4g", 0, 0.2538, 0], ["Sn", "4i", 0.2554, 0, 0.386]], "relaxed_in": "r²SCAN", "starting_structure": "a calculated one from the Alexandria database"}, "ground_state": {"method": "r²SCAN", "program": "dft", "energy_above_hull_meV_per_atom": 112, "magnetic_order": "none"}, "notes_on_the_results": {"notes": ["The plasma frequency is 6.78 eV along b, 6.23 at 13° from the normal to the bc plane and 4.77 at 13° from c, with a root mean square of 5.99. On their own k-mesh, these sums have 0.29 states per eV and atom at the Fermi level.", "The resistivity times λ is 12.4 × 10⁻¹⁶ Ω m² along b, 13.0 at 16° from the normal to the bc plane and 20.5 at 16° from c, with a harmonic mean of 14.6.", "The remaining notes are on the crystal's structure and ground state.", "Started from a learned potential's guess instead, DFT relaxes the crystal into another form, with space group C2/m and 21.05 Å³ per atom, which is 11 meV per atom lower, and which the energy above the hull doesn't count."]}, "run_times": {"this_property": ["r²SCAN single point with band energies (6 atoms, 405 k-points, bands at 168 k-points): 28 s on 4 vCPUs (Intel Xeon).", "r²SCAN single point with band energies, 4 runs (6 atoms, 405 k-points): from 8 s (bands at 481 k-points) to 16 s (bands at 320 k-points) on 16 vCPUs, summing to 53 s.", "BoltzTraP2, band interpolation and Boltzmann transport, 3 runs (6 atoms, 5 bands): from 12 s (481 irreducible k-points) to 14 s (1,207 irreducible k-points) on 4 vCPUs (Intel Xeon), summing to 39 s.", "Together these used 19 vCPU-minutes."]}}